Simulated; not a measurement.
{"formula": "BaWO4", "space_group": "I4_1/a", "property": "Seebeck coefficient against doping and temperature", "of": {"carriers": "electrons"}, "method": {"name": "Boltzmann equation at a constant relaxation time, on r²SCAN's bands with spin–orbit coupling", "program": "The DFT code and BoltzTraP2 26.3.1"}, "notes": ["BoltzTraP2 interpolated the bands from 78 k-points that symmetry leaves distinct, and misses further points near the edges by about 1 meV.", "Each mass is that of one parabolic band with as many electrons and the same conductivity or Seebeck coefficient.", "The values without an axis are for grains of all orientations side by side.", "While one sign of carrier conducts, the coefficient depends on how the relaxation time changes with energy, and not on its length. The second set of values has scattering in proportion to the density of states, which in doped crystals missed measurements by more, nearly always falling short, and sometimes had the wrong sign.", "Doping only moves the Fermi level in the static crystal's bands, which is crude at 10²¹ per cm³. Phonon drag and polarons are left out, and whether the crystal can be so doped or so heated isn't calculated.", "The remaining notes are on the crystal's structure and ground state.", "In a wide-gap oxide of Ti, V, Nb, Ta, Mo or W, the gap in r²SCAN is typically 0 to 15% below the measured edge of absorption, by our tests."], "caution": "Some of these results are doubtful; see the notes after them.", "values": {"net_doping_per_cm3": [1e+18, 1e+19, 1e+20, 1e+21], "seebeck_coefficient_microvolt_per_K": {"300 K": [-706, -508, -315, -148], "600 K": [-797, -599, -401, -207], "900 K": [-831, -632, -434, -236]}, "seebeck_coefficient_with_scattering_by_density_of_states_microvolt_per_K": {"300 K": [-607, -409, -217, -62], "600 K": [-726, -528, -331, -147], "900 K": [-783, -585, -387, -194]}, "seebeck_coefficient_by_axis_microvolt_per_K": {"a": {"300 K": [-708, -511, -317, -149], "600 K": [-797, -598, -401, -206], "900 K": [-828, -630, -431, -233]}, "c": {"300 K": [-682, -484, -293, -141], "600 K": [-798, -600, -403, -214], "900 K": [-853, -655, -457, -263]}}, "conductivity_over_relaxation_time_1e18_per_ohm_m_s": {"300 K": [0.01, 0.1, 0.99, 8.2], "600 K": [0.0064, 0.064, 0.63, 5.7], "900 K": [0.0045, 0.045, 0.45, 4.2]}, "conductivity_over_relaxation_time_by_axis_1e18_per_ohm_m_s": {"a": {"300 K": [0.014, 0.14, 1.3, 11], "600 K": [0.0087, 0.087, 0.86, 7.8], "900 K": [0.0062, 0.062, 0.61, 5.7]}, "c": {"300 K": [0.0031, 0.03, 0.29, 2.1], "600 K": [0.0017, 0.017, 0.17, 1.5], "900 K": [0.0013, 0.013, 0.13, 1.2]}}, "fermi_level_above_the_conduction_band_bottom_eV": {"300 K": [-0.14, -0.08, -0.02, 0.05], "600 K": [-0.36, -0.24, -0.12, 0.0], "900 K": [-0.6, -0.43, -0.25, -0.06]}, "conductivity_mass_in_electron_masses": {"300 K": [2.8, 2.8, 2.8, 3.4], "600 K": [4.4, 4.4, 4.5, 4.9], "900 K": [6.2, 6.2, 6.3, 6.7]}, "seebeck_mass_in_electron_masses": {"300 K": [5.2, 5.2, 5.3, 6.0], "600 K": [5.2, 5.2, 5.2, 5.1], "900 K": [4.5, 4.5, 4.5, 4.3]}, "highest_power_factor_over_relaxation_time_1e10_W_per_m_K2_s": {"300 K": 18, "600 K": 25, "900 K": 23}, "doping_at_that_power_factor_per_cm3": {"300 K": 1e+21, "600 K": 1e+21, "900 K": 1e+21}, "seebeck_coefficient_at_that_power_factor_microvolt_per_K": {"300 K": -151, "600 K": -207, "900 K": -236}, "gap_of_these_bands_eV": 5.2}, "structure": {"origin_choice": 2, "cell": {"a": 5.643, "c": 12.684}, "sites": [["Ba", "4a", 0, 0.25, 0.125], ["W", "4b", 0, 0.25, 0.625], ["O", "16f", 0.125, 0.0196, 0.7036]], "relaxed_in": "r²SCAN", "starting_structure": "a calculated one from the Materials Project"}, "ground_state": {"method": "r²SCAN", "program": "dft", "energy_above_hull_meV_per_atom": 0, "magnetic_order": "none"}, "notes_on_the_results": {"notes": ["The bands have a gap of 5.20 eV, against a gap of 5.25 eV without spin–orbit coupling.", "Within 0.3 eV of their bottom, the conduction bands have minima at the zone-boundary point k = (0, 0, 1) (one valley, shared by 2 bands), at a point near k = (0.39, 0.57, 0.1) (4 valleys, 0.07 eV higher) and at the zone-boundary point k = (0, 0, 1) (one valley, shared by 2 bands, 0.28 eV higher). Here k is in the reciprocal axes of the conventional cell. Valleys with a barrier of under 15 meV between them count as one.", "The highest power factor is sought among the dopings of 10¹⁷ to 10²¹ per cm³ that give the coefficient the carriers' own sign, and leave the Fermi level within 0.5 eV of the gap. At 600 and 900 K it is still rising at one of those limits."], "on_the_method": {"known_error": "In our only tests with gaps over 1 eV in r²SCAN, on three oxides and TiCoSb, whose gaps reach 2.2 eV, it fell short of all 14 measured coefficients, typically by a third."}}, "run_times": {"this_property": ["r²SCAN+SOC single point with band energies, 2 runs (12 atoms, 4×4×4 k-mesh): 9 s (bands at 34 k-points) and 19 s (bands at 72 k-points) on 16 vCPUs (AMD EPYC).", "BoltzTraP2, band interpolation and Boltzmann transport (12 atoms, 15 bands, 78 irreducible k-points): 5 s on 4 vCPUs (AMD EPYC).", "BoltzTraP2, band interpolation and search for valleys (12 atoms, 15 bands, 78 irreducible k-points): 2 s on 4 vCPUs (AMD EPYC).", "Together these used 7.9 vCPU-minutes."]}}